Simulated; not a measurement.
{"material": "amorphous La₀.₈Y₀.₂O₁.₀₉N₀.₂₇ on InAs", "family": "amorphous insulators on silicon, germanium and other cubic channels", "design": {"channel": "InAs", "host": "La", "guest": "Y", "share": 0.2, "nitrogen": 0.2}, "what": "band alignment of amorphous La₀.₈Y₀.₂O₁.₀₉N₀.₂₇ and InAs(001), as the mean of 10 stacks", "method": "A stack is periodic, with two abrupt interfaces on InAs(001), and has no native oxide, interlayer, hydrogen or fixed charge. Both of the channel's faces end in In. The insulator has just enough extra anions to take the electrons of the faces' cut bonds. The insulator was melted and quenched between the faces by the learned potential PET-MAD, with every mass set to 25 u, under restraints that keep the channel whole, its back bonds free of anions, the anions apart and the film unpolarised. Then r²SCAN relaxed it for up to about eight steps at one k-point, with the channel's inner planes held, and lined up the two sides by the potentials at their atoms. The insulator's edges are medians over 6 cells of the glass alone, which PET-MAD quenched and r²SCAN relaxed. They are from PBE0 with 1/ε∞ of exact exchange, in one snapshot of PET-MAD's zero-point and 300 K vibrations. The channel's edges are HSE06's at r²SCAN's lattice, with the valence edge raised as spin–orbit coupling raises r²SCAN's. The code is our DFT code, but for the channel's lattice and spin–orbit shift and the glass's ε∞, which are VASP's. The optical permittivity is from r²SCAN in VASP.", "check_against_measurements": {"summary": "This method failed its check, against internal photoemission from one group on 12 channels and photoemission from seven groups on silicon. Between channels, a change in the insulator's conduction edge over the channel's valence edge was 0.68 eV off (root mean square), where 0.5 was allowed and predicting no change gives 0.70. A change of insulator was 0.69 eV off for electrons, against 0.64, and 0.87 for holes, against 0.92. Without silica, both were about twice as far off as predicting no change. Against internal photoemission, the conduction edges of insulators other than silica lay 0.5 eV too low on silicon, on average, and 0.5 eV too high on germanium. Barriers for holes were 0.7 eV too high on average, and Al₂O₃'s and HfO₂'s on silicon 0.9 to 2.3 eV too high. Nine of the alloy channels weren't compared, SiGe among them. The channel's gap, which the barrier for electrons subtracts, is unchecked, as are the density, the permittivity and the bonds.", "properties": {}}, "caveats": ["The potential feels no long-range field, and it sets where the ions near the interface end up, and so the interface's dipole. Melting eight pairs again in r²SCAN moved their mean barriers by up to 0.7 eV, and the standard errors leave that out.", "A stack has a gap if r²SCAN gives it over 0.3 eV at its one k-point. The others are averaged in, and the mean is unsound if they are the majority.", "By our own rule, a cell is partly crystallised if its cations' strongest Bragg peak is over half a perfect crystal's. Glassy ones have 0.15 to 0.4 of it, and some lie between.", "The hybrid's gaps of these glasses can miss those of real films by about 2 eV either way. Silica's is 9.9 eV against a measured 8.9 (Afanas'ev and Stesmans, 2000)."], "percent_of_stacks_with_a_gap": 70.0, "channel_gap_ev": 0.236, "values": {"electron_barrier_ev": 2.286, "hole_barrier_ev": 0.764, "insulator_gap_ev": 3.286, "density_g_cm3": 5.688, "optical_permittivity": 4.686}, "standard_errors_of_sampling": {"electron_barrier_ev": 0.191, "hole_barrier_ev": 0.093, "insulator_gap_ev": 0.191, "density_g_cm3": 0.071, "optical_permittivity": 0.077}, "standard_deviation_between_stacks_ev": 0.242, "with_the_glass_edges_from": {"r2scan": {"electron_barrier_ev": 1.813, "hole_barrier_ev": 0.155}, "hse06": {"electron_barrier_ev": 2.071, "hole_barrier_ev": 0.636}, "dielectric_dependent_pbe0_at_rest": {"electron_barrier_ev": 2.328, "hole_barrier_ev": 0.876}}, "partly_crystallised_but_counted_with_the_rest": {"stacks": "1 of 10", "cells_of_the_glass": "1 of 6"}, "definitions": "The barrier for holes is the channel's valence edge less the insulator's, and that for electrons is the insulator's conduction edge less the channel's. By our own rule, the glass's valence edge passes over one filled level for every 20 anions, which in oxides usually puts it 0.2 to 0.7 eV under the highest, and with nitrogen can put it further. Its conduction edge passes over up to as many empty levels that are spread over fewer than ten atoms.", "run_times": ["r²SCAN and HSE06 on the channel's crystal in our DFT code (8 atoms): 52 s on 16 vCPUs (AMD EPYC).", "melt, quench and vibrations of the glass with PET-MAD, 6 runs (92 atoms): 670 to 2,050 s each on 4 vCPUs (AMD EPYC, Intel Xeon).", "r²SCAN relaxation of the glass in our DFT code, 6 runs (92 atoms): 387 to 1,083 s each on 16 vCPUs (AMD EPYC, Intel Xeon).", "levels of the glass in our DFT code, once with HSE06 and twice with dielectric-dependent PBE0, 6 runs (92 atoms): 293 to 588 s each on 16 vCPUs (AMD EPYC, Intel Xeon).", "melt and quench of the insulator on the channel with PET-MAD, 10 runs (241 atoms): 546 to 1,557 s each on 16 vCPUs (AMD EPYC, Intel Xeon).", "r²SCAN relaxation of the stack in our DFT code, 10 runs (241 atoms): 562 to 1,606 s each on 16 vCPUs (AMD EPYC, Intel Xeon)."]}